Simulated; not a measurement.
{"formula": "La6In5Bi", "space_group": "Immm", "property": "orbital make-up of the electronic states", "method": {"name": "r²SCAN, with Löwdin's projections of the states", "program": "our DFT code", "known_error": "In our tests on 61 crystals, our DFT code and VASP agreed within 0.05 eV on a centre and 1 point on a share nine times in ten, but another choice of orbitals often changes a share by 10 to 60% of itself, and typically moves a centre by 0.1 eV, or by 0.3 for an early metal's d and 0.7 for a metal's p."}, "notes": ["Our DFT code projects the states on free atoms' orbitals, made orthogonal by Löwdin's method, and our own script averages over energy, so counts and shares are approximate.", "A shell's centre is the mean energy of the middle 80% of its filled states, over all its element's atoms, and its marks are the means around their 10% and 90% points. Its count includes its share of the bonds, so a formally empty shell has one too.", "Energies are from the Fermi level, and states are counted down to −12 eV, or −17 for La 5d, In 5s, In 5p, Bi 6s and Bi 6p. A shell may have gaps between its marks, so its centre is a mean and needn't be a level. Weight in a distant band can pull a mark far out, and the centre too.", "Densities of states are of both spins, and are converged to about 5%, except beside narrow peaks and in dips. Those at the Fermi level are averaged over about 0.1 eV, so beside a steep edge they take in its tail.", "The rest of the states lies in shells that aren't named, such as most elements' outer s, or in no orbital, as between the atoms. Most metals' empty p shells aren't projected on, so their neighbours' counts and shares take in part of that weight.", "The d shell of La is wide enough to take in part of the neighbours' states, so its weight in the filled states and at the Fermi level can be too high.", "The f shell of La is empty in the free atom, so its count is mixed in from other states, and its weight in the filled states and at the Fermi level depends much on the projection.", "These states are calculated without spin–orbit coupling, which would split Bi 6p and In 5p."], "values": {"filled_shells": {"La 5d": {"electrons_per_atom": 2.2, "centre_eV": -1.78, "lower_mark_eV": null, "upper_mark_eV": -0.3}, "La 4f": {"electrons_per_atom": 0.1, "centre_eV": -1.09, "lower_mark_eV": -3.4, "upper_mark_eV": -0.1}, "In 5s": {"electrons_per_atom": 1.2, "centre_eV": -5.35, "lower_mark_eV": -6.3, "upper_mark_eV": -3.1}, "In 5p": {"electrons_per_atom": 2.0, "centre_eV": -1.52, "lower_mark_eV": -4.0, "upper_mark_eV": -0.4}, "Bi 6s": {"electrons_per_atom": 1.6, "centre_eV": -11.04, "lower_mark_eV": -11.1, "upper_mark_eV": -9.5}, "Bi 6p": {"electrons_per_atom": 3.4, "centre_eV": -2.59, "lower_mark_eV": -3.7, "upper_mark_eV": -1.2}}, "states_at_the_fermi_level_per_eV_per_atom": 0.71, "mean_states_per_eV_per_atom_in_ranges_from_the_fermi_level": {"−1.5 to 0 eV": 0.76, "−0.3 to 0 eV": 0.66, "0 to 0.3 eV": 0.93, "0 to 1.5 eV": 1.06}, "shares_at_the_fermi_level_percent": {"La 5d": 57, "In 5p": 24, "La 4f": 9, "Bi 6p": 3, "In 5s": 3, "Bi 6s": 1, "the rest": 4}, "states_at_the_fermi_level_per_eV_per_atom_of_its_element": {"La 5d": 0.81, "La 4f": 0.12, "In 5s": 0.047, "In 5p": 0.41, "Bi 6s": 0.052, "Bi 6p": 0.26}}, "structure": {"cell": {"a": 5.24, "b": 8.993, "c": 15.772}, "sites": [["La", "4g", 0, 0.2498, 0], ["La", "8l", 0, 0.2488, 0.3348], ["In", "2b", 0, 0.5, 0.5], ["In", "4i", 0, 0, 0.167], ["In", "4j", 0.5, 0, 0.3225], ["Bi", "2c", 0.5, 0.5, 0]], "relaxed_in": "r²SCAN", "starting_structure": "a calculated one from the Alexandria database"}, "ground_state": {"method": "r²SCAN", "program": "our DFT code", "energy_above_hull_meV_per_atom": 81, "magnetic_order": "none"}, "notes_on_the_results": {"notes": ["Part of La 5d lies far down, among the s bands, which pull its lower mark down to −5.3 eV, so that isn't given as a value.", "Within 1.5 eV of the Fermi level the density of states, per eV and atom and averaged over about 0.1 eV, is highest (2.29) at the upper end of that range. Within 1.5 eV of the Fermi level it is lowest (0.62) at −1.15 eV."]}, "run_times": {"this_property": ["Our DFT code, r²SCAN single point with density of states (12 atoms, 7×7×7 k-mesh, 13×13×13 k-mesh for the density of states): 94 s on 16 vCPUs (AMD EPYC)."]}}